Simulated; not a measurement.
{"formula": "KAgF4", "space_group": "I4/mcm", "property": "electric field gradients and quadrupole couplings", "method": {"name": "r²SCAN", "program": "dft", "known_error": "In our tests on 74 crystals, 83 quadrupole couplings of various elements lay typically 10% from the measured ones, and within 25% four times in five, though small ones can be far off."}, "notes": ["The gradients are for atoms at rest. Vzz is the tensor's principal value of largest size. A coupling is the size of eQVzz/h, for the isotope's tabulated quadrupole moment Q (Stone, IAEA, INDC(NDS)-0833, 2021).", "The remaining notes are on the crystal's structure and ground state.", "In our tests on oxides and fluorides of Cu or Ag that is beyond divalent, the gap in r²SCAN was typically 45 to 65% narrower than HSE06's, which may itself be too wide."], "structure": {"cell": {"a": 5.821, "c": 11.643}, "sites": [["K", "4a", 0, 0, 0.25], ["Ag", "4d", 0, 0.5, 0], ["F", "16l", 0.1679, 0.6679, 0.1146]], "relaxed_in": "r²SCAN", "starting_structure": "a measured one from the Crystallography Open Database"}, "values": {"sites": {"K": {"Vzz_1e21_V_per_m2": -0.57, "asymmetry": 0.0, "Vzz_axis": "along c", "isotope": "39K", "quadrupole_coupling_size_MHz": 0.836, "highest_NQR_line_MHz": 0.418}, "Ag": {"Vzz_1e21_V_per_m2": -19.4, "asymmetry": 0.1}, "F": {"Vzz_1e21_V_per_m2": 21.4, "asymmetry": 0.02}}}, "ground_state": {"method": "r²SCAN", "program": "dft", "energy_above_hull_meV_per_atom": 0, "magnetic_order": "none"}, "run_times": {"this_property": ["r²SCAN single point with electric field gradients (12 atoms, 200 k-points): 7 s on 4 vCPUs (AMD EPYC)."]}}